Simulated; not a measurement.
{"formula": "NaRhO2", "space_group": "R-3m", "property": "phonon spectrum", "method": {"name": "harmonic phonons by finite displacements in r²SCAN", "program": "The DFT code for the forces and phonopy 4.13 for the interpolation, with our own scripts for the force constants and sums", "known_error": "In our tests of r²SCAN on insulators without moments, the highest optical frequency at Γ, without any longitudinal shift, was typically 1.3% from the measured one (91 crystals) and the entropy at 298 K 1.2% (62), with nine in ten within about 6 and 4%, but one soft polar mode was 30% too low."}, "notes": ["The force constants are from frozen waves at 8 distinct wavevectors, on a superlattice that is at least 12 Å across.", "The LO–TO splitting is from Born charges and ε∞ found by perturbation theory with r²SCAN.", "The optical frequencies at Γ are without the shift of the longitudinal modes.", "The sums over the modes are given whether or not the crystal survives to each temperature, and leave out anharmonicity and thermal expansion.", "An instability between the calculated wavevectors could be missed, as could a weak one to a uniform strain.", "The Debye temperature is that of a Debye spectrum with the same mean frequency, and can lie far from the usual one, which rests on the sound waves.", "The dispersion's lines are in the reciprocal axes of the conventional cell, and run from Γ up to the wave that doubles the primitive cell. A point with * is interpolated, which is least sure for the lowest branches, and can make a real mode imaginary. At ζ = 0 the longitudinal modes have their shift for that direction.", "Wavevectors q are in the reciprocal axes of the conventional cell.", "The remaining notes are on the crystal's structure and ground state.", "In our tests on compounds of Rh, Ir, Pd, Pt or Au with oxygen or a halogen, the gap in r²SCAN was typically 30 to 50% narrower than HSE06's, which may itself be too wide."], "structure": {"cell": {"a": 3.116, "c": 15.318}, "sites": [["Na", "3a", 0, 0, 0], ["Rh", "3b", 0, 0, 0.5], ["O", "6c", 0, 0, 0.2337]], "relaxed_in": "r²SCAN", "starting_structure": "a measured one from the Crystallography Open Database"}, "values": {"has_imaginary_modes": false, "highest_frequency_cm-1": 621, "optical_frequencies_at_gamma_cm-1": [183, 183, 266, 485, 485, 499, 510, 510, 513], "highest_longitudinal_frequency_at_gamma_cm-1": 621, "frequencies_at_zone_boundary_cm-1": {"q = (0, 0, 3/2)": [74, 74, 122, 167, 167, 276, 486, 486, 509, 509, 530, 555], "q = (0, 1/2, 1)": [187, 187, 226, 237, 267, 342, 420, 458, 481, 494, 506, 541], "q = (1/2, 0, 1/2)": [189, 205, 227, 235, 270, 334, 432, 463, 486, 488, 498, 537]}, "dispersion_cm-1": {"(ζ, 0, 0)": {"ζ = 0": [0, 0, 0, 183, 189, 266, 485, 485, 499, 510, 513, 621], "ζ = 3/8*": [179, 182, 212, 230, 256, 298, 425, 477, 478, 504, 507, 559], "ζ = 3/4": [117, 133, 194, 197, 236, 263, 450, 476, 481, 510, 517, 576], "ζ = 9/8*": [90, 94, 122, 172, 196, 264, 464, 487, 496, 506, 539, 581], "ζ = 3/2": [187, 187, 226, 237, 267, 342, 420, 458, 481, 494, 506, 541]}, "(ζ, ζ, 0)": {"ζ = 0": [0, 0, 0, 183, 189, 266, 485, 485, 499, 510, 513, 621], "ζ = 1/6*": [114, 168, 202, 233, 239, 239, 437, 480, 491, 498, 527, 579], "ζ = 1/4": [176, 213, 223, 249, 253, 312, 424, 445, 476, 492, 528, 559], "ζ = 1/3*": [203, 224, 234, 237, 301, 302, 418, 447, 448, 507, 514, 566], "ζ = 1/2": [187, 187, 226, 237, 267, 342, 420, 458, 481, 494, 506, 541]}, "(0, 0, ζ)": {"ζ = 0": [0, 0, 0, 183, 183, 312, 485, 485, 510, 510, 513, 564], "ζ = 3/8*": [27, 27, 43, 181, 181, 307, 485, 485, 510, 510, 516, 563], "ζ = 3/4*": [50, 50, 82, 176, 176, 295, 486, 486, 509, 509, 522, 560], "ζ = 9/8*": [68, 68, 111, 170, 170, 282, 486, 486, 509, 509, 528, 557], "ζ = 3/2": [74, 74, 122, 167, 167, 276, 486, 486, 509, 509, 530, 555]}}, "density_of_states": {"bin_width_cm-1": 40, "percent_of_modes": [0, 1, 3, 4, 12, 15, 11, 3, 2, 0, 7, 10, 21, 7, 5, 0]}, "mean_frequency_cm-1": 354, "mean_frequency_by_element_cm-1": {"Na": 224, "Rh": 254, "O": 469}, "debye_temperature_of_the_mean_frequency_K": 679, "widest_gap_cm-1": 73, "branch_groups": [{"branches": 6, "range_cm-1": [0, 342], "kinetic_energy_percent": {"Na": 49, "Rh": 42}}, {"branches": 6, "range_cm-1": [415, 621], "kinetic_energy_percent": {"O": 92}}], "zero_point_energy_meV_per_atom": 65.9, "vibrational_free_energy_meV_per_atom": {"50 K": 66, "100 K": 65, "200 K": 58, "298 K": 43, "600 K": -37, "1000 K": -200}, "vibrational_entropy_J_per_K_mol_atoms": {"50 K": 0.6, "100 K": 3.2, "200 K": 10.6, "298 K": 17.5, "600 K": 32.7, "1000 K": 44.9}, "isochoric_heat_capacity_J_per_K_mol_atoms": {"50 K": 1.6, "100 K": 6.7, "200 K": 15.0, "298 K": 19.3, "600 K": 23.3, "1000 K": 24.3}, "isochoric_specific_heat_at_298_K_J_per_g_K": 0.489, "mean_on_site_force_constant_N_per_m": {"Na": 71, "Rh": 479, "O": 217}, "rms_displacement_along_one_axis_at_298_K_Å": {"Na": 0.09, "Rh": 0.053, "O": 0.069}, "rms_displacement_along_one_axis_at_0_K_Å": {"Na": 0.059, "Rh": 0.029, "O": 0.05}, "rms_displacement_by_axis_at_298_K_Å": {"Na": {"c": 0.088, "perpendicular to c": 0.091}, "Rh": {"c": 0.062, "perpendicular to c": 0.048}, "O": {"c": 0.073, "perpendicular to c": 0.066}}}, "ground_state": {"method": "r²SCAN", "program": "dft", "energy_above_hull_meV_per_atom": 0, "magnetic_order": "none"}, "notes_on_the_results": {"notes": ["The zone's boundary is listed only where a wave doubles the cell. The softest mode there has 80% of its kinetic energy on Rh and 20% on O, and moves the atoms mostly perpendicular to c."]}, "run_times": {"this_property": ["r²SCAN single point, 19 runs: from 6 s (4 atoms, 512 k-points) to 19 s (8 atoms, 256 k-points) on 4 vCPUs (AMD EPYC), summing to 4.7 min.", "r²SCAN single point, 15 runs (16 atoms, 128 k-points): 7 to 13 s each on 16 vCPUs (AMD EPYC), summing to 2.6 min.", "r²SCAN DFPT permittivity and Born charges with their ground state (4 atoms, 432 k-points, further k-points of its own for the field's response): 11 s on 4 vCPUs (AMD EPYC).", "phonopy, phonon spectrum and thermal properties from given force constants (4 atoms): 3 s on 4 vCPUs (AMD EPYC).", "phonopy, phonon density of states from given force constants (4 atoms): 2 s on 4 vCPUs (AMD EPYC).", "phonopy, phonon dispersion from given force constants (4 atoms): 2 s on 4 vCPUs (AMD EPYC).", "Together these used 62 vCPU-minutes."]}}